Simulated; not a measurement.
{"formula": "LaIr4Ge6", "space_group": "I-42m", "property": "Mössbauer parameters", "of": {"nucleus": "193Ir"}, "method": {"name": "r²SCAN", "program": "dft", "known_error": "These runs use's own PAW data, which differ from the ground state's."}, "notes": ["Spin–orbit coupling is left out, which can move the gradients at and beside Ir. In our tests it moved some heavy elements' by next to nothing, and Bi's in Bi₂Se₃ by over half."], "structure": {"cell": {"a": 6.689, "c": 8.94}, "sites": [["La", "2a", 0, 0, 0], ["Ir", "8i", 0.1817, 0.1817, 0.4115], ["Ge", "4c", 0, 0.5, 0], ["Ge", "8i", 0.1701, 0.1701, 0.693]], "relaxed_in": "r²SCAN", "starting_structure": "a calculated one from the Alexandria database"}, "values": {"sites": {"Ir": {"isomer_shift_mm_per_s": -0.29, "quadrupole_splitting_mm_per_s": 1.53, "Vzz_1e21_V_per_m2": 9.52, "asymmetry": 0.49, "Vzz_axis": "at right angles to c"}}}, "ground_state": {"method": "r²SCAN", "program": "dft", "energy_above_hull_meV_per_atom": 32, "magnetic_order": "none"}, "notes_on_the_results": {"notes": ["The parameters are for atoms at rest. Velocities are for the γ ray of 73 keV. The splitting has the sign of eQVzz, for the ground level's tabulated quadrupole moment Q of +751 mb (Stone, IAEA, INDC(NDS)-0833, 2021).", "By Löwdin's projections in the DFT code, Ir's d orbitals hold 8.05 electrons, and dxy + dx²−y² − (dxz + dyz)/2 − dz² is +0.08, with z along the axis of Vzz. These counts move charge from anions to cations, so they compare only between sites with like neighbours, and to about 0.03 electron. A positive imbalance makes Vzz more positive, but uneven p orbitals, which aren't counted, often outweigh it.", "The isomer shift is against Ir metal, from the density at the nucleus by a straight line that is fitted to the measured shifts of 7 sites. So few sites make the known error itself unsure, and five of them are complex ions, which we calculated in salts of our own choice."]}, "run_times": {"this_property": ["r²SCAN single point with electric field gradients (11 atoms, 10×10×10 k-mesh): 2.0 min on 4 vCPUs (Intel Xeon).", "r²SCAN single point with electric field gradients on a coarser k-mesh as a check (11 atoms, 432 k-points): 39 s on 4 vCPUs (Intel Xeon).", "r²SCAN single point (11 atoms, 432 k-points): 36 s on 4 vCPUs (AMD EPYC).", "Together these used 13 vCPU-minutes."]}}